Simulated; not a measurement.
{"formula": "K17Fe5O16", "space_group": "Cm", "property": "surface energy and band edges", "of": {"face": "(1 1 0)", "terminations": ["half a plane of K, with O at 0.28 Å, 2 K at 0.55 Å, O at 0.82 Å and K at 1.00 Å beneath it as cut", "half a plane of K, with O at 0.29 Å, 2 K at 0.55 Å and O at 0.84 Å beneath it as cut"]}, "method": {"name": "r²SCAN+U (U = 2.5 eV on Fe) on a slab, with HSE06 for the band edges that are marked so", "program": "dft"}, "notes": ["The cut leaves half of one plane on each side, and a face that ends in a whole plane can have very different values.", "The cut breaks 19.8 K–O (2.61 to 2.96 Å) bonds per nm², for the two new faces together.", "The slab's two sides differ, so its energy and stress are their means, and any pair of numbers is in the order of the terminations.", "With a U, the d or f electrons at a face may have several states, and no other was sought.", "The slab is bare and stoichiometric. A learned potential (PET-OMat) chose its cut and starting positions, from which r²SCAN+U relaxed it, with its middle held.", "The remaining notes are on the crystal's structure and ground state.", "In our tests on oxides, the gap in r²SCAN with a U missed measured ones by 0.5 eV on average, and was about as often too wide as too narrow.", "r²SCAN+U can choose the wrong magnetic order, or give one to a crystal that really has none."], "caution": "Some of these results are doubtful; see the notes after them.", "values": {"mean_surface_energy_J_per_m2": null, "ionisation_energy_eV": null, "electron_affinity_eV": null}, "structure": {"cell": {"a": 6.699, "b": 35.842, "c": 6.687, "beta": 119.23}, "sites": [["K", "2a", 0, 0, 0], ["K", "4b", -0.0013, 0.1683, 0.0214], ["K", "4b", 0.0394, 0.4533, 0.4156], ["K", "4b", 0.041, 0.3607, 0.4316], ["K", "4b", 0.0556, 0.2666, 0.4256], ["K", "4b", 0.4405, 0.2256, 0.873], ["K", "4b", 0.4521, 0.1376, 0.8875], ["K", "4b", 0.4548, 0.0459, 0.8734], ["K", "4b", 0.4949, 0.4158, 0.2922], ["Fe", "2a", 0.9972, 0, 0.4901], ["Fe", "4b", 0.4966, 0.4107, 0.8029], ["Fe", "4b", 0.4959, 0.3212, 0.4993], ["O", "2a", 0.2669, 0, 0.4728], ["O", "2a", 0.73, 0, 0.206], ["O", "4b", -0.0008, 0.1286, 0.6126], ["O", "4b", 0.2262, 0.3151, 0.2172], ["O", "4b", 0.2282, 0.4074, 0.8219], ["O", "4b", 0.2629, 0.0926, 0.0876], ["O", "4b", 0.2644, 0.1866, 0.4796], ["O", "4b", 0.497, 0.457, 0.6585], ["O", "4b", 0.4959, 0.2869, 0.7132]], "relaxed_in": "r²SCAN+U (U = 2.5 eV on Fe)", "starting_structure": "a calculated one from the Materials Project", "slab": {"atoms": 114, "thickness_A": 17.3, "surface_cell": {"a": 6.69, "b": 18.23, "gamma": 95.1}}}, "ground_state": {"method": "r²SCAN+U", "program": "dft", "energy_above_hull_meV_per_atom": 0, "magnetic_order": "ferrimagnetic", "kind_of_order_is_decided_in_this_method": false}, "notes_on_the_results": {"notes": ["The slab, or the cell that it's set against, may not have kept the crystal's state of spins and orbitals, since the slab has under a quarter of that cell's gap. So its figures are unreliable, and none is given as a value.", "The remaining notes are on the crystal's structure and ground state.", "The magnetic order is undecided, since the lowest states are too close to rank with confidence."], "on_the_method": {"known_error": "None applies, since it gives no value."}}, "run_times": {"this_property": ["The learned potential PET-OMat, first guess at the structure, which DFT may not use (38 atoms): 17 s on 4 vCPUs (Intel Xeon).", "The learned potential PET-OMat, screening and relaxations of candidate slabs, 4 runs: from 1.8 min (at most 96 atoms, 1 face) to 9.8 min (at most 200 atoms, 10 faces) on 16 vCPUs (AMD EPYC), summing to 22 min.", "r²SCAN+U relaxation in a fixed cell, 9 runs (spin-polarised, cell with vacuum): from 52 s (38 atoms, 9 k-points, 5 steps) to 19 min (76 atoms, 12 k-points, 5 steps) on 16 vCPUs, summing to 75 min.", "r²SCAN+U relaxation in a fixed cell (114 atoms, 12 k-points, spin-polarised, cell with vacuum, 10 steps): 22 min on 32 vCPUs (Intel Xeon).", "r²SCAN+U single point, 19 runs (spin-polarised): from 33 s (38 atoms, 45 k-points) to 24 min (76 atoms, 27 k-points, cell with vacuum) on 16 vCPUs, summing to 2.4 h.", "r²SCAN+U single point (38 atoms, 4 k-points, spin-polarised, cell with vacuum): 70 s on 4 vCPUs (Intel Xeon).", "r²SCAN+U single point, 5 runs (114 atoms, 27 k-points, spin-polarised, cell with vacuum): 13 to 36 min each on 32 vCPUs (Intel Xeon), summing to 2.1 h.", "r²SCAN+U single point with band energies, 3 runs (spin-polarised): from 12 s (38 atoms, 9 k-points, bands at 1 k-point) to 14 min (114 atoms, 10 k-points, bands at 11 k-points, cell with vacuum) on 16 vCPUs, summing to 20 min.", "r²SCAN+U single point with band energies, 2 runs (114 atoms, 27 k-points, bands at 11 k-points, spin-polarised, cell with vacuum): 14 to 34 min each on 32 vCPUs (Intel Xeon).", "HSE06 single point with band energies (38 atoms, 9 k-points, bands at 4 k-points, spin-polarised): 93 s on 32 vCPUs (Intel Xeon).", "HSE06 single point (38 atoms, 4 k-points, spin-polarised, cell with vacuum): 43 s on 16 vCPUs (AMD EPYC).", "HSE06 single point, 2 runs (76 atoms, 6 k-points, spin-polarised, cell with vacuum): 11 to 19 min each on 32 vCPUs (Intel Xeon).", "Together these used 190 vCPU-hours.", "These runs were for 5 cuts of its faces together."]}}